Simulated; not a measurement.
{"formula": "Pt", "space_group": "Fm-3m", "property": "sound speeds, the Debye temperature, and rough estimates of the thermal conductivity", "method": {"name": "Christoffel's equation for sound, starting from the crystal as relaxed in optB86b-vdW", "program": "VASP 6.6.1", "run_in": "optB86b-vdW", "by_quantity": ["Debye temperature, longitudinal speed of sound, transverse speed of sound: optB86b-vdW, from the elastic constants"], "in_general": "The elastic constants, from strained cells in the ground state's own method, give the speeds and the Debye temperature. Cahill's model gives the conductivity of a glass, and Slack's formula a rough one for the crystal, with no scattering calculated and the anharmonicity guessed from Poisson's ratio. In our test on 51 measured crystals, with r²SCAN's elastic constants, Slack's was typically off by a factor of 2.6, either way. The ground state's own program gives the stresses. Our own scripts fit the elastic constants to them, and apply the published formulas."}, "values": {"longitudinal_sound_speed_of_a_polycrystal_in_km/s": 4.02, "shear_sound_speed_of_a_polycrystal_in_km/s": 1.63, "Debye_mean_of_the_sound_speeds_in_km/s": 1.84, "highest_sound_speed_in_any_direction_in_km/s": 4.09, "lowest_sound_speed_in_any_direction_in_km/s": 1.46, "acoustic_impedance_of_a_polycrystal_in_MRayl": 84.8, "Debye_temperature_from_the_elastic_constants_in_K": 220, "least_lattice_thermal_conductivity_at_300_K_by_Cahill's_model_in_W/(m_K)": 0.61, "lattice_thermal_conductivity_at_300_K_by_Slack's_formula_in_W/(m_K)": null}, "structure": {"cell": {"a": 3.947}, "sites": [["Pt", "4a", 0, 0, 0]], "relaxed_in": "optB86b-vdW", "starting_structure": "a measured one from the Crystallography Open Database"}, "notes_on_the_results": {"notes": ["Sound, from the elastic constants by VASP's optB86b-vdW: in a polycrystal 4.02 km/s lengthwise and 1.63 in shear, from a bulk modulus of 267 GPa, a shear modulus of 55.7 GPa and a density of 21.07 g/cm³. Its acoustic impedance is 84.8 MRayl.", "The three waves' speeds in km/s are 3.94, 1.75 and 1.75 along a. Over all directions they range from 1.46 to 4.09.", "Debye temperature: 220 K, from a mean speed of 1.84 km/s, which is over the single crystal's directions and weights the slowest waves most.", "Cahill's model gives 0.61 W/(m K) at 300 K for the conductivity that its lattice would have as a glass, which is roughly the least that it could have.", "In optB86b-vdW it is a metal, whose electrons carry and scatter heat, so Slack's estimate is left out."]}, "run_times": {"this_calculation": ["The learned potential PET-OMat, finite-difference Hessian to precondition DFT's relaxation, 2 runs (1 atom): 1 s each on 4 vCPUs (AMD EPYC).", "VASP, optB86b-vdW relaxation in a fixed cell for the elastic constants, 2 runs (1 atom, 29×29×29 k-mesh, 1 step): 65 to 80 s each on 16 vCPUs (AMD EPYC).", "Together these used 39 vCPU-minutes."]}}